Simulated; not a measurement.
{"property": "migration barrier of a dopant or an impurity", "host": "WS2", "host_structure": "bulk 2H", "guest": "Mo", "defect": "interstitial Mo", "charge": 1, "unpaired_electrons": 5, "choice_of_charge": "A rough first look in r²SCAN tried the charges +4, +3, +2, +1 and 0, and set aside +4, for which it had no lowest form that held its carriers. This one was taken as the lowest of the rest over part of the gap. It needn't be the stable one at a given Fermi level.", "definition": "The highest point of the lowest path that was found on which the guest can travel without end in at least one direction, counted from the defect's lowest form (a form is a relaxed local minimum), at a fixed charge and spin. As for diffusion in equilibrium, the path needn't pass through that form, though a guest that starts there has to get out of it first. The guest may take a host atom's site while that atom stays beside it (within 3.3 Å for the lowest form, unless the path has a lower one, and about 4.7 Å on the way, or 0.3 Å more in the larger cell). It leaves out the energy to form the defect, and any trapping at others.", "method": "Plane-wave PAW DFT in our DFT code, on the host's measured lattice (Schutte et al., 1987, doi:10.1016/0022-4596(87)90057-0), with the supercell fixed and all atoms free, but for one far atom in each layer, whose two coordinates along the layer were fixed to keep the layers in register. Forms were relaxed from many starts and joined by climbing-image elastic bands, in r²SCAN at 420 eV, in 72 sites with one mean-value k-point. The search then went on from its low forms and hops in 192 sites with one mean-value k-point. In all it took 251 relaxations and 149 bands in r²SCAN. r²SCAN's barrier is from single points on the deciding structures, at 520 eV with 2×2×2 k-points. HSE06's adds to each of those the change from r²SCAN to HSE06 in the 72-site cell, where both relaxed the forms and the bands. HSE06 had no search of its own. The number of unpaired electrons was held, and a path on which it changes could be lower. A charged cell has a uniform background, and no correction, which would nearly cancel in a barrier. There is no zero-point, thermal, spin–orbit or added dispersion term.", "known_errors": "Against measured barriers of interstitials, r²SCAN missed 13 in covalent semiconductors, mostly silicon, by 0.11 eV on average (at worst 0.75 too low); 5 of H, Li and He in TiO₂, SnO₂ and In₂O₃ by 0.42 eV on average (at worst 1.15 too low); and 10 loosely measured ones, most in nitrides, by 0.43 eV on average (at worst 1.15 too low). HSE06 did about as well. None was of a halogen or in HfO₂, ZrO₂ or Al₂O₃, and a measured barrier can include trapping or be along a harder direction. The search can miss a lower form or path. A second one, with other random starts and twice the effort, moved 3 of 97 barriers by over 0.1 eV. VASP, on the same structures, came within 0.02 eV of 18 r²SCAN barriers of closed-shell defects in hosts with a gap, on average, and 0.11 at worst.", "doubts": ["Some of these results are doubtful; see the notes after them."], "migration_barrier_eV": {"r2SCAN": 0.72, "HSE06": 0.6}, "r2SCAN_barrier_is_for_travel": "within the (0 0 1) plane", "directions": {"about": "These are r²SCAN's as relaxed, and those by extent count from form A. Directions and planes are in the conventional cell, and stand for their equivalents, which together may span more dimensions than one path does. All but the lowest had a lighter search, and so are upper bounds.", "r2SCAN_barriers_by_extent_of_travel_eV": {"within the (0 0 1) plane": 0.73}}, "path": {"about": "Structures and energies here are r²SCAN's as relaxed, before the final single points, and energies count from form A. A letter stands for all of a form's copies by symmetry, and a hop may be taken either way. Up to five of the lowest forms are listed, with those on the path. Other atoms than those named may lie well off their sites.", "forms": {"A": {"r2SCAN_energy_eV": 0.0, "is": "Mo between the sites. Nearest to the guest are 6 S at 2.46 to 2.49 Å."}, "B": {"r2SCAN_energy_eV": 0.35, "is": "Mo between the sites. Nearest to the guest are 4 S at 2.27 to 2.34 Å."}, "C": {"r2SCAN_energy_eV": 6.58, "is": "Mo between the sites, with a displaced W atom 2.4 Å from it. Nearest to the guest are 4 S at 2.33 to 2.51 Å, 3 W at 2.36 to 2.58 Å and 2 S at 2.85 Å."}}, "hops": [{"hop": 1, "between": ["A", "B"], "largest_moves": "Mo by 1.9 Å", "r2SCAN_energies_along_it_eV": [0.0, 0.21, 0.73, 0.44, 0.36], "is_the_highest": true}], "a_sequence_of_hops_that_repeats": [1, 1], "at_the_highest_saddle": "Nearest to the guest are 3 S at 2.28 to 2.31 Å."}, "other_spins_with_energies_over_this_lowest_form": [{"unpaired_electrons": 3, "lowest_form_eV": {"r2SCAN_in_the_smaller_cell": 0.23}, "top_of_its_path_eV": {"r2SCAN_in_the_smaller_cell": 0.93}}, {"unpaired_electrons": 1, "lowest_form_eV": {"r2SCAN": 0.09, "HSE06": 0.06}, "top_of_its_path_eV": {"r2SCAN": 0.65, "HSE06": 0.67}}], "r2SCAN_as_relaxed_by_sites_in_the_supercell_eV": {"72": 0.83, "192": 0.73, "72, for the larger cell's form and saddle": 0.83}, "structures": {"about": "The cells are the host's measured ones. The atoms are those within 4.5 Å of the guest, in Å from it, as r²SCAN relaxed them. The saddle needn't lie beside the lowest form.", "space_group": "P6_3/mmc (194)", "conventional_cell_ang": [[3.153, 0.0, 0.0], [-1.577, 2.731, 0.0], [0.0, 0.0, 12.323]], "supercell_ang": [[12.612, 0.0, 0.0], [-6.306, 10.922, 0.0], [0.0, 0.0, 24.646]], "lowest_form": ["Mo 0.00 0.00 0.00", "S 0.00 -1.88 -1.59", "S -1.63 0.94 -1.59", "S 1.63 0.94 -1.59", "S 0.00 1.86 1.64", "S 1.61 -0.94 1.64", "S -1.62 -0.93 1.64", "W -1.59 -0.92 -3.14", "W 1.59 -0.92 -3.14", "W 0.00 1.83 -3.14", "W 1.59 0.92 3.19", "W -1.59 0.92 3.19", "W 0.00 -1.83 3.19", "S -3.15 -1.82 -1.55", "S 3.15 -1.82 -1.55", "S 0.00 3.64 -1.55", "S 3.15 1.82 1.60", "S -3.15 1.82 1.60", "S 0.00 -3.64 1.60"], "highest_saddle": ["Mo 0.00 0.00 0.00", "S 0.83 0.48 -2.07", "S 0.70 -1.59 1.53", "S -1.03 1.40 1.52", "S 2.22 1.28 1.41", "S -0.80 -2.25 -1.82", "S -2.35 0.44 -1.82", "W 0.64 0.37 3.01", "S -2.46 -1.42 1.47", "S 2.31 -2.27 -1.83", "S -0.81 3.14 -1.83", "W 0.77 -1.41 -3.47", "W -0.84 1.37 -3.47", "W -0.92 -2.37 3.06", "W -2.51 0.39 3.06", "S 3.90 0.45 -1.84", "S 2.34 3.15 -1.84", "S 3.83 -1.44 1.43", "S 0.67 4.04 1.43", "W -2.40 -1.38 -3.38", "W 2.40 1.39 -3.48", "W 2.30 -2.37 3.05", "W -0.90 3.18 3.05", "S -0.90 -4.16 1.45", "S -4.05 1.31 1.45"]}, "notes_on_the_results": {"doubts": ["r²SCAN's barrier changed by -0.10 eV from the smaller supercell to the larger, so it may not be converged in the cell's size. The larger has twice as many layers but is only 15% wider, so the guest is hardly more dilute along them."]}, "warnings_in_any_run_including_those_set_aside": {"cutoff_below_recommended": "The cutoff of 420 eV is below the recommended 500 eV.", "lost_moment": "At image 7: An atom or the cell lost its initial magnetic moment.", "changed_spin": "The magnetic moment of an atom or the cell changed by 0.3 Bohr magnetons between two SCF runs.", "changed_orbitals": "An atom's p, d or f electrons moved to other orbitals or atoms between two SCF runs.", "neb_electronic_states": "The barrier may be based on energies from two different electronic states.", "neb_end_point": "The last end point has a residual force of 0.176 eV/Å, so the barrier from this end point is underestimated.", "barrier_in_doubt": "The path is highest at an end point, so it has no barrier, to the accuracy of force_tolerance.", "gap_may_close": "At the first end point: The band gap may be spurious or overestimated because this calculation uses exact exchange with too few k-points."}, "run_times": ["a first look at one charge, with several r²SCAN relaxations side by side, in our DFT code (73 atoms): 1,142 s on 16 vCPUs (AMD EPYC).", "a stretch of the search, which is many r²SCAN relaxations and elastic bands, in our DFT code, 11 runs (73 atoms): 722 to 7,974 s each on 16 vCPUs (AMD EPYC).", "r²SCAN single point, in our DFT code, 10 runs (73 atoms): 17 to 45 s each on 16 vCPUs (AMD EPYC).", "a stretch of the search, which is many r²SCAN relaxations and elastic bands, in our DFT code, 3 runs (193 atoms): 3,991 to 8,438 s each on 32 vCPUs (AMD EPYC).", "r²SCAN single point, at the higher cutoff and on the finer mesh, in our DFT code, 4 runs (193 atoms): 511 to 666 s each on 16 vCPUs (AMD EPYC).", "relaxations in r²SCAN and then in HSE06, in our DFT code, 2 runs (73 atoms): 168 to 419 s each on 16 vCPUs (AMD EPYC).", "elastic bands in r²SCAN and then in HSE06, with their ends' relaxations, in our DFT code, 2 runs (73 atoms): 745 to 2,985 s each on 16 vCPUs (AMD EPYC).", "HSE06 single point, in our DFT code, 2 runs (73 atoms): 134 to 166 s each on 16 vCPUs (AMD EPYC)."]}